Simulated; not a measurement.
{"formula": "La2PdAu3", "space_group": "Pmm2", "property": "relaxed structure and formation energy", "method": {"name": "r²SCAN", "program": "our DFT code", "known_error": "On alloys and other crystals with few anions or none in our tests, it missed measured formation enthalpies by 0.05 eV per atom and volumes by 1.5% on average. Its competing phases and elements may have used any of our builds. Put on one zero, their energies agreed within 0.13 meV per atom in nine of ten, but about one magnetic run in fifty ended in another state."}, "notes": ["A learned potential took the relaxation's first steps, and DFT finished it. No distortion of lower symmetry was looked for, except any that an order of spins or orbitals brings, so the crystal may be unstable against one.", "The values with spin–orbit coupling rest on a further run, with no atom moved. All the others leave it out. In our tests on six compounds, our DFT code and VASP differed by 0.01 eV per atom on average in the coupling's effect on the formation energy.", "The hull is built from a list of measured and predicted phases of these elements, in the same method. Most of those were relaxed by a learned potential and then loosely by DFT, which in a few left the potential's cell as it was.", "In our tests the cohesive energies of 22 transition metals missed by 0.4 eV per atom on average, and a compound carries its elements' errors in proportion.", "The states at the Fermi level are averaged over about 0.1 eV.", "A label such as La1 counts that element's sites, in the structure's order.", "The formation energy is relative to double hcp La, fcc Pd (ferromagnetic in r²SCAN, unlike the real metal; the moments lower that metal by about 10 meV per Pd atom) and fcc Au.", "Our list of phases has no other structure of this formula, so none was compared."], "caution": "Some of these results are doubtful; see the notes after them.", "structure": {"cell": {"a": 3.771, "b": 4.438, "c": 8.616}, "sites": [["La", "1a", 0, 0, 0], ["La", "1b", 0, 0.5, 0.4814], ["Pd", "1c", 0.5, 0, 0.3394], ["Au", "1c", 0.5, 0, 0.6509], ["Au", "1d", 0.5, 0.5, 0.1579], ["Au", "1d", 0.5, 0.5, 0.8367]], "relaxed_in": "r²SCAN", "before_relaxation": {"source": "a calculated one from the Alexandria database", "space_group": "Pmm2", "cell": {"a": 3.744, "b": 4.897, "c": 7.959}, "sites": [["La", "1a", 0, 0, 0], ["La", "1b", 0, 0.5, 0.482], ["Pd", "1c", 0.5, 0, 0.3092], ["Au", "1c", 0.5, 0, 0.6525], ["Au", "1d", 0.5, 0.5, 0.1612], ["Au", "1d", 0.5, 0.5, 0.8149]]}}, "values": {"formation_energy_eV_per_atom": -0.869, "energy_above_hull_meV_per_atom": 22, "cohesive_energy_eV_per_atom": 4.57, "band_gap_eV": 0.0, "states_at_fermi_level_per_eV_per_atom": 0.63, "unenhanced_sommerfeld_coefficient_mJ_per_K2_per_mol_of_atoms": 1.48, "density_g_per_cm3": 11.23, "volume_Å3_per_atom": 24.03, "magnetic_order": "none", "formation_energy_with_spin_orbit_eV_per_atom": -0.879, "band_gap_with_spin_orbit_eV": 0.0, "states_at_fermi_level_with_spin_orbit_per_eV_per_atom": 0.64, "dimensions_of_bonding": 3, "is_polar": true, "nearest_neighbours_Å": {"Pd–Au": 2.68, "Au–Au": 2.74, "La–Pd": 3.16, "La–Au": 3.21}, "neighbours": {"La1": "10 Au (4 at 3.21, 4 at 3.23 and 2 at 3.55 Å), 2 Pd at 3.48 Å and 2 La at 3.77 Å", "La2": "4 Pd at 3.16 Å, 8 Au (4 at 3.26, 2 at 3.37 and 2 at 3.60 Å) and 2 La at 3.77 Å", "Pd": "3 Au (1 at 2.68 and 2 at 2.71 Å) and 6 La (4 at 3.16 and 2 at 3.48 Å)", "Au1": "1 Pd at 2.68 Å, 2 Au at 2.74 Å and 6 La (4 at 3.26 and 2 at 3.55 Å)", "Au2": "2 Pd at 2.71 Å, 1 Au at 2.77 Å and 6 La (4 at 3.21 and 2 at 3.37 Å)", "Au3": "3 Au (2 at 2.74 and 1 at 2.77 Å) and 6 La (4 at 3.23 and 2 at 3.60 Å)"}, "shortest_distances_of_other_pairs_Å": {"Pd–Pd": 3.77}, "lowest_mixture_of_other_formulas": [{"formula": "LaPdAu", "space_group": "P-62m", "share_of_atoms": 0.5, "formation_energy_eV_per_atom": -0.896, "structure_is_by_analogy": true}, {"formula": "LaAu2", "space_group": "P6/mmm", "share_of_atoms": 0.5, "formation_energy_eV_per_atom": -0.885, "structure_is_by_analogy": true}], "energy_above_that_mixture_meV_per_atom": 22}, "notes_on_the_results": {"notes": ["In a separate calculation of its elastic constants at 0 K, a strain lowered the structure's energy, so it came out mechanically unstable. These values are for it undistorted.", "No lower state came from starting with parallel or opposed spins."]}, "run_times": {"relaxation_and_ground_state": ["The learned potential PET-MAD, first guess at the structure, which DFT may not use (6 atoms): 21 s on 4 vCPUs (AMD EPYC).", "Our DFT code, r²SCAN single point, 10 runs: from 12 s (6 atoms, 210 k-points, light settings) to 45 s (12 atoms, 108 k-points, spin-polarised, light settings) on 4 vCPUs (AMD EPYC), summing to 3.9 min.", "Our DFT code, r²SCAN single point, 2 runs (12 atoms, 108 k-points, spin-polarised, light settings): 15 to 16 s each on 16 vCPUs (AMD EPYC).", "Our DFT code, r²SCAN relaxation (6 atoms, 240 k-points, 8 steps): 62 s on 4 vCPUs (AMD EPYC).", "Our DFT code, r²SCAN relaxation (6 atoms, 630 k-points, 7 steps): 25 s on 16 vCPUs (AMD EPYC).", "Our DFT code, r²SCAN single point with band energies (6 atoms, 336 k-points, bands at 282 k-points): 11 s on 16 vCPUs (AMD EPYC).", "Our DFT code, r²SCAN single point with density of states (6 atoms, 120 k-points, 960-point k-mesh for the density of states): 24 s on 4 vCPUs (AMD EPYC).", "Our DFT code, r²SCAN+SOC single point with density of states (6 atoms, 120 k-points, 960-point k-mesh for the density of states): 30 s on 16 vCPUs (AMD EPYC).", "Together these used 49 vCPU-minutes."]}}